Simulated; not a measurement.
{"material": "amorphous SiO₂/largely crystalline HfO₂ with an oxide layer of 75% Ga and 25% Pr", "family": "dipole layers between amorphous silica and largely crystalline hafnia", "design": {"dopant": "Ga", "codopant": "Pr", "share": 25}, "added_cations_1e14_per_cm2": {"Ga": 5.44, "Pr": 1.81}, "method": "Learned potentials made this structure. NEP89 quenched the two films, and PET-MAD relaxed them, and then, with every mass set to 25 u, melted the middle of the stack at 5000 K, held it at 3200 K for 4.5 ps, cooled it to 1400 K in 9 ps and then to 100 K, and relaxed it. r²SCAN in our DFT code at 500 eV (PAW, Γ point, dipole correction) then relaxed it for up to 12 steps, towards 0.12 eV/Å. Atoms tagged 0 stayed where the potentials put them, and those tagged 2 moved as one body. The undoped stacks' and crystalline oxides' values were calculated beforehand in our DFT code, with the same PAW files. A threshold shift is the vacuum step of a blank, which is the same stack with a layer of HfO₂, less this stack's. The learned potential is poor for open 4f shells, so it melted La in place of Pr, and only the DFT relaxation tells the two apart. There Pr is trivalent, with its 4f electrons held in the core, so their levels are left out of the gap.", "check_against_measurements": "This method missed its check: for six elements, differences between mean shifts were 0.32 V off, where 0.25 was allowed and predicting no change gives 0.44. That supports a large change's direction, and not its size. The other quantities are unchecked. No measured shift was compared for Ga. No measured shift was compared for Pr.", "limits": "There is no silicon channel, gate metal or fixed charge, and the layer was put at the interface by hand. The potentials have no explicit long-range electrostatics. PET-MAD's energies favour large dipoles more than r²SCAN's do, so it probably exaggerates differences between layers. The slab's free faces can set its gap. The melt's height is fixed by an assumed volume for each oxide, which the added thickness mostly repeats.", "note": "This is one small glass. Its step scatters from glass to glass by 0.6 to 1.2 V, depending on the layer, so only the mean of many is a prediction. A state's shares are as our DFT code divides it among the atoms, and another division would give other shares.", "caution": "Some of these results are doubtful; see the notes after them.", "zero_of_the_shifts": "The blank only adds HfO₂ to HfO₂, which should shift nothing, yet its vacuum step lies 0.26 ± 0.05 V from that of the stack with no layer, for an unknown cause. So the zero of these shifts is unsure by about that much, and those from the blank were mostly more negative than the measured ones. This layer's mean shift is negative from the blank and positive from the stack with no layer, so the calculation doesn't show which way it moves a threshold.", "threshold_shift_of_all_cells_V": {"mean": -0.034, "standard_error": 0.068, "cells": 127, "mean_from_the_stack_with_no_layer": 0.227}, "r2SCAN": {"vacuum_step_hafnia_less_silica_eV": -1.84, "slab_gap_eV": 4.241, "highest_filled_state_shares": {"O": 0.94, "Si": 0.03, "Hf": 0.01, "Ga": 0.0, "Pr": 0.02}, "lowest_empty_state_shares": {"O": 0.55, "Si": 0.02, "Hf": 0.18, "Ga": 0.23, "Pr": 0.01}, "threshold_shift_V": 1.073, "largest_force_left_eV_per_angstrom": 0.1, "dopants": {"Ga": {"effective_coordination_number": 4.04, "oxygen_bond_angstrom": 1.861, "share_of_its_oxygens_on_Si": 0.2, "share_of_its_oxygens_on_Hf": 0.7}, "Pr": {"effective_coordination_number": 6.49, "oxygen_bond_angstrom": 2.47, "share_of_its_oxygens_on_Si": 0.45, "share_of_its_oxygens_on_Hf": 0.45}}, "Si_O_Si_bridges": 44, "oxygens_on_one_Si": 8, "O_O_bonds": 0}, "structure_from_the_learned_potentials": {"cell_angstrom": [10.5, 10.5, 29.0], "elements": "O Si Si O O Si Si O O Si O O O O O O Si Si O O O O O Si O O O O O Si O O Si Si Si O O O O O Si O Si O O Si O Si O O O O O O Si Si Si O Si O Si O O O O O Si Si Si O O O O O Hf O O O O O Hf O Hf O Hf O O O O Hf O O O O O Hf O Hf Hf O Hf O O Hf Hf O O O O Hf O O Hf O O Hf Hf O Hf Hf O Hf Hf O O O Hf O O O O Hf O Hf O O Hf Hf O O O O O O O Ga O Ga O O Ga O O Ga O O O O Pr O Pr Ga O Ga", "tags": "10001001011011011111001100001111101001110010110010011001110010110010011122221221212122121122222112222121121211221221121211111121211221122211111111111111111111111111", "positions_angstrom": [[1.345, 2.699, 13.044], [0.858, 0.258, 6.639], [0.683, 7.931, 6.291], [0.767, 7.976, 7.921], [6.487, 1.56, 13.714], [5.648, 7.048, 6.546], [1.409, 3.101, 6.704], [4.121, 5.996, 12.758], [6.904, 7.275, 5.494], [2.439, 1.752, 12.28], [10.405, 9.268, 12.16], [8.52, 2.298, 8.167], [3.876, 1.86, 13.025], [5.426, 0.146, 11.769], [2.857, 6.079, 8.011], [2.025, 0.183, 12.326], [2.733, 6.602, 13.383], [5.158, 0.866, 13.205], [8.418, 7.802, 11.146], [1.829, 8.927, 10.31], [10.346, 3.455, 6.446], [1.143, 9.414, 5.757], [1.884, 4.043, 15.334], [9.198, 9.176, 11.062], [4.306, 6.373, 5.89], [8.108, 4.556, 6.945], [7.948, 8.412, 7.578], [8.141, 2.042, 5.693], [8.074, 10.342, 11.407], [7.71, 2.628, 9.558], [10.048, 4.216, 14.004], [1.984, 4.9, 10.185], [5.123, 6.721, 11.693], [8.178, 8.204, 5.957], [6.594, 0.091, 10.668], [1.36, 10.481, 8.162], [1.685, 6.778, 5.763], [2.46, 2.228, 10.729], [6.376, 9.393, 9.594], [2.234, 8.004, 12.7], [8.206, 0.493, 6.247], [6.148, 6.028, 7.694], [8.71, 5.12, 13.576], [6.993, 0.261, 7.342], [1.638, 5.441, 13.132], [1.529, 9.202, 11.895], [1.627, 2.932, 8.291], [8.802, 3.104, 6.77], [9.897, 9.445, 9.63], [5.395, 8.51, 7.275], [6.852, 3.969, 9.196], [8.649, 2.684, 10.848], [4.206, 6.655, 10.296], [9.749, 0.4, 6.761], [2.838, 5.842, 6.417], [2.447, 3.401, 9.619], [8.045, 6.25, 10.914], [6.489, 5.961, 11.283], [6.639, 9.308, 8.01], [1.596, 1.596, 6.071], [1.165, 4.11, 13.903], [2.412, 4.269, 6.131], [5.577, 8.074, 12.454], [6.603, 1.466, 9.858], [9.667, 7.594, 5.768], [8.064, 9.692, 5.252], [3.346, 5.556, 9.465], [0.899, 9.18, 9.012], [7.376, 5.182, 8.262], [8.322, 5.994, 9.325], [8.929, 5.416, 11.978], [3.942, 4.013, 9.233], [4.616, 6.546, 21.936], [4.286, 8.295, 23.747], [3.138, 10.045, 23.321], [7.095, 4.796, 23.701], [8.562, 8.568, 19.763], [9.54, 8.298, 23.744], [7.138, 10.049, 21.742], [0.848, 2.902, 17.904], [0.474, 1.296, 22.215], [8.484, 5.074, 16.578], [5.731, 4.795, 22.223], [8.434, 0.147, 17.843], [3.141, 3.045, 23.319], [1.843, 4.801, 23.697], [6.072, 3.001, 18.213], [7.144, 6.54, 21.74], [5.7, 7.422, 15.615], [7.402, 10.188, 19.649], [4.614, 3.046, 21.928], [4.612, 10.048, 21.937], [9.865, 6.549, 21.932], [1.842, 1.296, 23.687], [9.539, 4.801, 23.748], [2.087, 9.95, 19.546], [3.274, 8.272, 19.638], [8.394, 6.546, 23.324], [5.729, 1.298, 22.226], [9.537, 1.291, 23.743], [8.392, 3.047, 23.33], [3.596, 9.871, 17.593], [1.888, 3.05, 21.735], [2.081, 3.06, 19.635], [4.78, 4.662, 18.357], [7.144, 3.046, 21.743], [3.219, 1.166, 19.627], [9.864, 3.05, 21.939], [0.758, 1.372, 20.094], [9.941, 1.349, 18.5], [9.858, 10.046, 21.926], [7.098, 8.295, 23.693], [9.857, 4.857, 18.108], [1.888, 10.043, 21.734], [1.893, 6.545, 21.735], [7.474, 3.117, 19.686], [7.568, 6.695, 19.676], [4.283, 1.3, 23.747], [4.881, 8.286, 18.391], [3.141, 6.545, 23.322], [3.281, 4.77, 19.759], [4.836, 1.252, 18.363], [2.063, 6.442, 19.48], [6.509, 6.915, 17.969], [0.736, 4.676, 20.052], [0.559, 10.062, 18.231], [0.479, 4.8, 22.22], [5.147, 4.68, 16.325], [1.845, 8.298, 23.692], [8.555, 4.849, 19.751], [0.764, 8.152, 19.937], [8.392, 10.045, 23.323], [7.095, 1.3, 23.702], [7.926, 7.03, 16.24], [5.997, 8.252, 20.112], [4.285, 4.791, 23.742], [0.478, 8.299, 22.216], [5.727, 8.297, 22.223], [1.045, 6.011, 17.891], [6.012, 1.329, 20.096], [6.034, 4.888, 19.992], [8.779, 2.967, 18.054], [8.599, 1.356, 20.039], [9.108, 6.758, 18.268], [8.412, 6.48, 14.362], [4.316, 6.236, 15.903], [4.655, 10.118, 14.26], [5.883, 8.594, 14.178], [2.97, 6.903, 14.941], [5.124, 1.395, 16.37], [3.776, 0.229, 15.858], [3.859, 6.513, 17.82], [5.976, 10.015, 18.235], [2.176, 2.724, 16.508], [9.335, 8.527, 16.608], [8.835, 1.277, 15.301], [7.624, 3.944, 13.81], [7.462, 9.032, 14.99], [7.002, 2.977, 15.875], [2.222, 1.109, 15.743], [8.777, 1.965, 12.984], [9.972, 8.457, 18.444], [3.453, 3.04, 17.924], [8.521, 10.136, 15.998]]}, "structure_after_r2SCAN": {"cell_angstrom": [10.5, 10.5, 29.0], "elements": "O Si Si O O Si Si O O Si O O O O O O Si Si O O O O O Si O O O O O Si O O Si Si Si O O O O O Si O Si O O Si O Si O O O O O O Si Si Si O Si O Si O O O O O Si Si Si O O O O O Hf O O O O O Hf O Hf O Hf O O O O Hf O O O O O Hf O Hf Hf O Hf O O Hf Hf O O O O Hf O O Hf O O Hf Hf O Hf Hf O Hf Hf O O O Hf O O O O Hf O Hf O O Hf Hf O O O O O O O Ga O Ga O O Ga O O Ga O O O O Pr O Pr Ga O Ga", "tags": "10001001011011011111001100001111101001110010110010011001110010110010011122221221212122121122222112222121121211221221121211111121211221122211111111111111111111111111", "positions_angstrom": [[1.334, 2.641, 12.889], [0.858, 0.258, 6.639], [0.683, 7.931, 6.291], [0.767, 7.976, 7.921], [6.502, 1.467, 13.675], [5.648, 7.048, 6.546], [1.409, 3.101, 6.704], [4.099, 5.932, 12.694], [6.904, 7.275, 5.494], [2.479, 1.698, 12.205], [10.415, 9.264, 12.152], [8.52, 2.298, 8.167], [3.894, 1.848, 12.988], [5.418, 0.129, 11.708], [2.857, 6.079, 8.011], [2.075, 0.135, 12.288], [2.68, 6.532, 13.273], [5.153, 0.82, 13.149], [8.413, 7.805, 11.15], [1.835, 8.899, 10.288], [10.346, 3.455, 6.446], [1.143, 9.414, 5.757], [1.872, 3.986, 15.144], [9.204, 9.172, 11.06], [4.306, 6.373, 5.89], [8.108, 4.556, 6.945], [7.948, 8.412, 7.578], [8.141, 2.042, 5.693], [8.084, 10.347, 11.412], [7.728, 2.639, 9.553], [10.015, 4.105, 13.853], [2.035, 4.834, 10.184], [5.103, 6.669, 11.627], [8.178, 8.204, 5.957], [6.611, 0.092, 10.644], [1.36, 10.481, 8.162], [1.685, 6.778, 5.763], [2.561, 2.148, 10.653], [6.406, 9.379, 9.595], [2.222, 7.956, 12.642], [8.206, 0.493, 6.247], [6.148, 6.028, 7.694], [8.681, 5.023, 13.425], [6.993, 0.261, 7.342], [1.575, 5.394, 12.964], [1.536, 9.174, 11.866], [1.627, 2.932, 8.291], [8.802, 3.104, 6.77], [9.897, 9.452, 9.632], [5.395, 8.51, 7.275], [6.852, 3.969, 9.196], [8.69, 2.696, 10.812], [4.219, 6.61, 10.236], [9.749, 0.4, 6.761], [2.838, 5.842, 6.417], [2.5, 3.353, 9.586], [8.045, 6.259, 10.872], [6.5, 5.942, 11.269], [6.639, 9.308, 8.01], [1.596, 1.596, 6.071], [1.134, 4.052, 13.727], [2.412, 4.269, 6.131], [5.486, 8.058, 12.334], [6.624, 1.474, 9.858], [9.667, 7.594, 5.768], [8.064, 9.692, 5.252], [3.361, 5.508, 9.428], [0.899, 9.18, 9.012], [7.376, 5.182, 8.262], [8.322, 6.024, 9.287], [8.958, 5.372, 11.858], [3.973, 3.981, 9.16], [4.536, 6.413, 21.676], [4.206, 8.162, 23.487], [3.058, 9.913, 23.062], [7.015, 4.663, 23.441], [8.481, 8.433, 19.514], [9.459, 8.166, 23.485], [7.058, 9.916, 21.482], [0.74, 2.794, 17.644], [0.394, 1.163, 21.955], [8.361, 4.943, 16.359], [5.651, 4.662, 21.963], [8.327, -0.007, 17.615], [3.061, 2.912, 23.059], [1.763, 4.668, 23.438], [5.974, 2.87, 17.994], [7.064, 6.407, 21.48], [5.611, 7.34, 15.453], [7.314, 10.051, 19.392], [4.534, 2.913, 21.668], [4.532, 9.916, 21.677], [9.785, 6.416, 21.672], [1.761, 1.163, 23.428], [9.458, 4.668, 23.488], [2.006, 9.832, 19.27], [3.191, 8.156, 19.396], [8.314, 6.413, 23.065], [5.649, 1.165, 21.966], [9.456, 1.159, 23.483], [8.312, 2.914, 23.07], [3.466, 9.758, 17.375], [1.808, 2.917, 21.475], [1.972, 2.941, 19.382], [4.695, 4.531, 18.139], [7.064, 2.914, 21.483], [3.127, 1.047, 19.39], [9.784, 2.917, 21.679], [0.658, 1.256, 19.82], [9.841, 1.218, 18.214], [9.778, 9.913, 21.666], [7.017, 8.163, 23.433], [9.762, 4.718, 17.858], [1.808, 9.91, 21.474], [1.813, 6.412, 21.475], [7.398, 2.975, 19.437], [7.489, 6.555, 19.434], [4.203, 1.168, 23.487], [4.788, 8.157, 18.15], [3.06, 6.412, 23.063], [3.196, 4.636, 19.537], [4.739, 1.13, 18.138], [1.993, 6.312, 19.214], [6.414, 6.762, 17.751], [0.645, 4.548, 19.797], [0.464, 9.932, 17.977], [0.399, 4.667, 21.96], [5.099, 4.554, 16.111], [1.765, 8.165, 23.432], [8.472, 4.71, 19.501], [0.683, 8.015, 19.674], [8.312, 9.912, 23.064], [7.014, 1.167, 23.442], [7.836, 6.927, 16.043], [5.911, 8.119, 19.857], [4.205, 4.659, 23.482], [0.398, 8.167, 21.957], [5.646, 8.164, 21.963], [0.958, 5.874, 17.646], [5.934, 1.194, 19.846], [5.955, 4.757, 19.757], [8.666, 2.834, 17.791], [8.52, 1.22, 19.779], [9.022, 6.622, 18.025], [8.349, 6.384, 14.191], [4.261, 6.1, 15.699], [4.601, 10.046, 14.127], [5.81, 8.534, 14.045], [2.87, 6.793, 14.842], [4.99, 1.314, 16.153], [3.64, 0.134, 15.661], [3.766, 6.368, 17.616], [5.866, 9.884, 17.987], [2.086, 2.621, 16.279], [9.277, 8.386, 16.385], [8.88, 1.197, 15.235], [7.602, 3.84, 13.638], [7.405, 8.941, 14.805], [6.93, 2.872, 15.704], [2.095, 1.014, 15.503], [8.791, 1.903, 12.914], [9.905, 8.313, 18.203], [3.352, 2.925, 17.695], [8.513, 10.011, 15.777]]}, "notes_on_the_results": {"known_limit": "Where our DFT code holds a lanthanide's 4f shell in the core, it uses pslibrary's PAW files with an added f projector. That projector was set by agreement with VASP, so a repeat in VASP isn't wholly independent. "}, "run_times": ["melt and quench of 2 cells with the learned potential PET-MAD, 64 runs (164 atoms): 2,189 to 5,315 s each on 4 vCPUs (AMD EPYC, Intel Xeon).", "r²SCAN relaxation in our DFT code, 127 runs (164 atoms): 112 to 1,288 s each on 16 vCPUs (AMD EPYC, Intel Xeon).", "HSE06 single point in our DFT code, 4 runs (164 atoms): 423 to 804 s each on 16 vCPUs (AMD EPYC, Intel Xeon).", "r²SCAN relaxation in our DFT code (164 atoms): 599 s on 16 vCPUs (AMD EPYC)."]}